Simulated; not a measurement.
{"formula": "Mg3As2", "space_group": "P4_2/nmc", "property": "band gap", "method": {"name": "HSE06, without phonons or spin–orbit coupling, but for the values that name the coupling", "program": "dft", "known_error": "In our tests on 150 semiconductors to which it gave 1 to 4 eV, HSE06 missed the measured gap by 0.3 eV on average, and was up to about 1 eV too narrow in ionic ones."}, "notes": ["In our tests on 16 gaps under 4 eV, HSE06 with the coupling was 0.2 eV narrower than measured on average, and it can be 1 eV narrower in an ionic crystal."], "caution": "The crystal's structure or ground state is in some doubt; see the notes after the results.", "structure": {"origin_choice": 2, "cell": {"a": 8.728, "c": 12.445}, "sites": [["Mg", "8g", 0.25, 0.0275, 0.1219], ["Mg", "8g", 0.25, 0.5065, 0.381], ["Mg", "8g", 0.25, 0.5238, 0.8595], ["As", "4c", 0.75, 0.25, 0.5022], ["As", "4d", 0.25, 0.25, 0.481], ["As", "8f", 0.0066, 0.9934, 0.25]], "relaxed_in": "r²SCAN", "starting_structure": "a guess, made by putting other elements into another crystal's structure, and relaxing or resizing it with learned potentials"}, "values": {"band_gap_eV": 1.91, "gap_type": "direct", "valence_top_at": "Γ", "conduction_bottom_at": "Γ", "least_direct_gap_eV": 1.91, "band_gap_with_spin_orbit_eV": 1.82}, "measured": ["Measured on Mg3As2 (cubic, Ia-3): band gap 2.6 eV."], "ground_state": {"method": "r²SCAN", "program": "dft", "energy_above_hull_meV_per_atom": 18, "band_gap_eV": 1.72, "magnetic_order": "none"}, "notes_on_the_results": {"notes": ["The gap with spin–orbit coupling is HSE06's, less the 0.09 eV that the coupling takes from the gap in r²SCAN on this structure.", "The remaining notes are on the crystal's structure and ground state.", "The crystal lies 18 meV per atom above another structure of this formula, a measured one (COD 1011347) in space group Ia-3."]}, "run_times": {"this_property": ["HSE06 single point with band energies (40 atoms, 8 k-points, bands at 3 k-points): 72 s on 32 vCPUs (Intel Xeon).", "r²SCAN+SOC single point with band energies (40 atoms, 18 k-points, with a search for the band edges over many further k-points): 68 s on 16 vCPUs (Intel Xeon).", "Together these used 57 vCPU-minutes.", "Of these, the runs added for a study of the band edges with spin–orbit coupling (methods run: r²SCAN+SOC) used 18 vCPU-minutes.", "A calculation may also rest on runs that weren't added for it."]}}